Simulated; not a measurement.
{"formula": "NiSO3·6H2O", "space_group": "R3", "property": "Bader charges", "method": {"name": "r²SCAN+U+rVV10 (U = 2.4 eV on Ni), with Bader's analysis of the density", "program": "our DFT code", "known_error": "In our tests on over 100 crystals, our DFT code's and VASP's mean charges of an element differed by 0.01 e in the median, and by about 0.3 e at most, in perchlorates, where our DFT code's match a calculation with all the electrons."}, "notes": ["Sites are numbered by element in the order of the structure's list, and are given only where an element's atoms differ by 0.05 e or more.", "A Bader charge is not an oxidation state: in a salt it's usually smaller, and in an alloy it also counts how the atoms share the space.", "Our own script averages the atoms' charges, and gives any maximum of the density on a bond between two like atoms of a non-metal or metalloid to those atoms.", "The remaining notes are on the crystal's structure and ground state.", "In our tests on oxides of divalent Mn or Ni, the gap in r²SCAN with a U was mostly too narrow, by up to 1.8 eV.", "r²SCAN+U+rVV10 can choose the wrong magnetic order, or give one to a crystal that really has none."], "caution": "The crystal's structure or ground state is in some doubt; see the notes after the results.", "values": {"mean_charges_e": {"Ni": 1.44, "H": 0.64, "S": 2.6, "O": -1.3}, "charges_of_unlike_sites_e": {"O1": -1.27, "O2": -1.37, "O3": -1.27}, "mean_basin_volumes_Å3": {"Ni": 9.0, "H": 1.7, "S": 15.7, "O": 16.8}}, "structure": {"cell": {"a": 8.67, "c": 9.063}, "sites": [["Ni", "3a", 0, 0, 0.0043], ["H", "9b", 0.0152, 0.5972, 0.7837], ["H", "9b", 0.0262, 0.8435, 0.2471], ["H", "9b", 0.0399, 0.4832, 0.5073], ["H", "9b", 0.134, 0.3665, 0.5042], ["S", "3a", 0, 0, 0.4996], ["O", "9b", 0.0008, 0.2023, 0.8882], ["O", "9b", 0.0525, 0.8715, 0.4276], ["O", "9b", 0.1431, 0.6701, 0.8088]], "relaxed_in": "r²SCAN+U+rVV10 (U = 2.4 eV on Ni)", "starting_structure": "a calculated one from the Open Quantum Materials Database"}, "ground_state": {"method": "r²SCAN+U+rVV10", "program": "our DFT code", "energy_above_hull_meV_per_atom": 28, "magnetic_order": "ferromagnetic", "kind_of_order_is_decided_in_this_method": false}, "notes_on_the_results": {"notes": ["The remaining notes are on the crystal's structure and ground state.", "The magnetic order is undecided, since the lowest states are too close to rank with confidence."]}, "run_times": {"this_property": ["Our DFT code, r²SCAN+U+rVV10 single point with Bader charges (23 atoms, 256 k-points, spin-polarised): 34 s on 16 vCPUs (AMD EPYC)."]}}